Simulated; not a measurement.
{"formula": "Ba2CrPaS6", "space_group": "P2_1/c", "property": "magnetic ordering temperature, exchange couplings and magnons", "method": {"name": "r²SCAN fit to collinear orders' energies, with a classical Monte Carlo", "program": "The DFT code and UppASD 6.0.2", "known_error": "On insulators in our tests, it came within a quarter of the measured ordering temperature for 8 of 17, and was mostly too high."}, "notes": ["These values belong to the calculated collinear order, which may well not be the real one, and another order would have others.", "The couplings are from the energies of collinear orders, with the relaxed crystal held. 13 runs were made, in cells of up to 40 atoms. The k-meshes have 32 to 75 points.", "The model leaves out anisotropy, which can hold a collinear order against a small gain.", "The Curie–Weiss temperature is much rougher than an ordering temperature, and can have the wrong sign where couplings compete.", "A coupling's neighbours are the number of such pairs that an atom of its first site has, on average.", "With the same couplings, quantum spins S would have mean-field and Curie–Weiss temperatures (S + 1)/S times as large as these classical ones.", "For Cr, Mn, Fe and Ni, r²SCAN's couplings are about 1.2 to 2.2 times too strong (judging by Alaei et al., arXiv:2504.15764). Classical spins order too low, which partly hides that in the temperature.", "The values leave out spin–orbit coupling.", "The remaining notes are on the crystal's structure and ground state.", "Few compounds of Pa have been made, so a missing competing phase is likelier than usual.", "r²SCAN can choose the wrong magnetic order, or give one to a crystal that really has none."], "caution": "Some of these results are doubtful; see the notes after them.", "structure": {"cell": {"a": 7.053, "b": 7.015, "c": 12.171, "beta": 125.25}, "sites": [["Ba", "4e", 0.2435, 0.0269, 0.7485], ["Cr", "2a", 0, 0, 0], ["Pa", "2d", 0.5, 0, 0.5], ["S", "4e", 0.1871, 0.2332, 0.4732], ["S", "4e", 0.2389, 0.714, 0.4731], ["S", "4e", 0.292, 0.0017, 0.2401]], "relaxed_in": "r²SCAN", "starting_structure": "a calculated one from the Alexandria database"}, "values": {"neel_temperature_K": null, "mean_field_temperature_K": null, "curie_weiss_temperature_K": -90, "model_keeps_the_order": false, "magnon_bandwidth_meV": null, "mean_spins_with_what_they_induce_μB": {"Cr": 3.0}, "chief_couplings": [{"pair": "Cr–Cr", "distance_Å": 7.03, "neighbours": 2, "spins": "parallel", "J_meV": -1.92}, {"pair": "Cr–Cr", "distance_Å": 7.03, "neighbours": 4, "spins": "opposed", "J_meV": -1.9}, {"pair": "Cr–Cr", "distance_Å": 7.03, "neighbours": 4, "spins": "opposed", "J_meV": -1.79}, {"pair": "Cr–Cr", "distance_Å": 7.03, "neighbours": 2, "spins": "parallel", "J_meV": -1.58}, {"pair": "Cr–Cr", "distance_Å": 9.94, "neighbours": 6, "spins": "parallel", "J_meV": -0.25}]}, "ground_state": {"method": "r²SCAN", "program": "dft", "energy_above_hull_meV_per_atom": 0, "magnetic_order": "antiferromagnetic"}, "notes_on_the_results": {"notes": ["They are fitted to E = −Σ J e·e over pairs of unit vectors, so a positive J favours parallel spins. There are 5 couplings, out to 9.9 Å, which take in those of longer bonds. The fit misses the energies by 0.08 meV per spin, where those energies span 15 meV per spin.", "All of one atom's couplings add up to: Cr +6.22 meV. In such a sum each counts as positive where it favours this order. In the model, parallel spins lie 15 meV per spin above this order, with the structure held.", "Cooled in UppASD, the model ends in a spiral or canted state, 0.36 meV per spin below this order. That gain is 10.5% of the cooled state's energy. In that state the Cr–Cr pairs at 7.03 Å that are opposed in this order have a mean cosine of −0.60, and the Cr–Cr pairs at 7.03 Å that are parallel in this order have a mean cosine of +0.21.", "In a classical Monte Carlo (UppASD) the cooled state orders at 10 K, against 27 K in mean field. Since that state isn't the collinear order that was calculated, neither of its temperatures is given as a value.", "The remaining notes are on the crystal's structure and ground state.", "Without a U, the gap in r²SCAN of a compound with moments on an open d shell can be several times too narrow."]}, "run_times": {"this_property": ["r²SCAN single point, 12 runs (spin-polarised): from 3.3 min (20 atoms, 75 k-points) to 33 min (40 atoms, 36 k-points) on 4 vCPUs (Intel Xeon), summing to 2.6 h.", "r²SCAN single point (40 atoms, 32 k-points, spin-polarised): 2.5 min on 16 vCPUs (Intel Xeon).", "UppASD, classical Heisenberg Monte Carlo temperature scan with the model's ground state (2 spins and 18 couplings per cell, supercells of some thousands of spins): 56 s on 16 vCPUs (AMD EPYC).", "Together these used 11 vCPU-hours."]}}